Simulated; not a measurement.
{"formula": "BaSrPdAg", "space_group": "F-43m", "property": "plasma frequency and Fermi velocity", "method": {"name": "r²SCAN", "program": "The DFT code and BoltzTraP2 26.3.1", "known_error": "In our tests on 28 metals, its plasma frequencies missed the measured ones by 13% in the median and were mostly too high, most of all in the magnets Fe and FeSn, at 1.7 and 2.6 times the measured."}, "notes": ["BoltzTraP2 interpolated the bands from 72 irreducible k-points. The sums over the Fermi surface are at 300 K, without spin–orbit coupling. The plasma frequency is Drude's, unscreened. All electrons are taken to have one mean free path λ, which isn't calculated. Correlations that make electrons heavier are left out."], "structure": {"cell": {"a": 7.778}, "sites": [["Ba", "4a", 0, 0, 0], ["Sr", "4b", 0.5, 0.5, 0.5], ["Pd", "4c", 0.25, 0.25, 0.25], ["Ag", "4d", 0.75, 0.75, 0.75]], "relaxed_in": "r²SCAN", "starting_structure": "a calculated one from the Alexandria database"}, "values": {"plasma_frequency_eV": 4.09, "rms_fermi_velocity_1e5_m_per_s": 5.74, "resistivity_times_mean_free_path_1e-16_ohm_m2": 17.9}, "ground_state": {"method": "r²SCAN", "program": "dft", "energy_above_hull_meV_per_atom": 82, "magnetic_order": "none"}, "notes_on_the_results": {"notes": ["On their own k-mesh, these sums have 0.57 states per eV and atom at the Fermi level."]}, "run_times": {"this_property": ["r²SCAN single point with band energies, 3 runs (4 atoms, 7×7×7 k-mesh): from 7 s (bands at 72 k-points) to 14 s (bands at 35 k-points) on 4 vCPUs, summing to 31 s.", "BoltzTraP2, band interpolation and Boltzmann transport, 2 runs (4 atoms, 2 bands): 5 s (35 irreducible k-points) and 5 s (72 irreducible k-points) on 4 vCPUs (AMD EPYC).", "Together these used 2.7 vCPU-minutes."]}}